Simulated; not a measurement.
{"formula": "ScTi5Pd6", "space_group": "Immm", "property": "Bader charges", "method": {"name": "r²SCAN, with Bader's analysis of the density", "program": "our DFT code", "known_error": "In our tests on over 100 crystals, our DFT code's and VASP's mean charges of an element differed by 0.01 e in the median, and by about 0.3 e at most, in perchlorates, where our DFT code's match a calculation with all the electrons."}, "notes": ["A Bader charge is not an oxidation state: in a salt it's usually smaller, and in an alloy it also counts how the atoms share the space.", "Our own script averages the atoms' charges, and gives any maximum of the density on a bond between two like atoms of a non-metal or metalloid to those atoms.", "Electrons between the atoms, as in an electride, count as an atom's unless the density has a maximum there.", "The remaining notes are on the crystal's structure and ground state.", "r²SCAN can give a metal moments that are too large, or that the real one lacks, and can choose the wrong order."], "caution": "The crystal's structure or ground state is in some doubt; see the notes after the results.", "values": {"mean_charges_e": {"Sc": 1.56, "Ti": 1.24, "Pd": -1.29}, "mean_basin_volumes_Å3": {"Sc": 10.1, "Ti": 11.1, "Pd": 20.8}}, "structure": {"cell": {"a": 4.109, "b": 7.562, "c": 12.259}, "sites": [["Sc", "2a", 0, 0, 0], ["Ti", "2d", 0.5, 0, 0.5], ["Ti", "4i", 0, 0, 0.3403], ["Ti", "4j", 0.5, 0, 0.1832], ["Pd", "4h", 0, 0.2579, 0.5], ["Pd", "8l", 0, 0.2433, 0.1678]], "relaxed_in": "r²SCAN", "starting_structure": "a calculated one from the Alexandria database"}, "ground_state": {"method": "r²SCAN", "program": "our DFT code", "energy_above_hull_meV_per_atom": 46, "magnetic_order": "antiferromagnetic", "kind_of_order_is_decided_in_this_method": false}, "notes_on_the_results": {"notes": ["The remaining notes are on the crystal's structure and ground state.", "The magnetic order is undecided, since the lowest states are too close to rank with confidence."]}, "run_times": {"this_property": ["Our DFT code, r²SCAN single point with Bader charges (24 atoms, 288 k-points, spin-polarised): 65 s on 16 vCPUs (AMD EPYC)."]}}